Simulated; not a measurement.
{"formula": "KI", "space_group": "Fm-3m", "property": "the optical frequencies, with the atoms that move in each", "method": {"name": "lattice dynamics at Γ, starting from the crystal as relaxed in AM05", "program": "VASP 6.6.1", "run_in": "AM05", "as_run": ["VASP calculated the vibrations at Γ from displacements in AM05, for the relaxed crystal."], "in_general": "The harmonic frequencies at the zone centre of the primitive cell are calculated in the ground state's own method and magnetic order, for a metal or an insulator. They leave out the longitudinal shift, anharmonicity and the rest of the zone, so they can't show that a crystal is stable. Against 15 or more crystals' measurements, r²SCAN's and HSE06's highest frequency was typically 2 or 3% off, more if soft. Our DFT code gives the force constants, or VASP the forces on displaced atoms, from which our own scripts take them. The scripts impose the crystal's symmetry and the acoustic sum rule, and find the modes."}, "notes": ["VASP calculated the vibrations at Γ from displacements in AM05, for the relaxed crystal."], "values": {"lowest_optical_vibration_at_Γ_in_cm⁻¹": 85, "highest_vibration_at_Γ_without_the_longitudinal_shift_in_cm⁻¹": 85}, "structure": {"cell": {"a": 7.148}, "sites": [["K", "4a", 0, 0, 0], ["I", "4b", 0.5, 0.5, 0.5]], "relaxed_in": "AM05", "starting_structure": "a measured one from the Crystallography Open Database"}, "notes_on_the_results": {"notes": ["Optical vibrations at Γ in cm⁻¹: 85 (×3). Its kinetic energy is 76% K and 24% I. In a polar crystal these are the transverse frequencies.", "Each element's frequency in cm⁻¹, if one of its atoms moved in every primitive cell, all in step, with the other atoms held, as a root mean square over sites and directions: K 74 and I 41. The root mean square of all the frequencies at Γ, with the three acoustic ones as zero, is 60 cm⁻¹."]}, "run_times": {"this_calculation": ["VASP, AM05 forces in one displaced cell for Γ phonons, 2 runs (2 atoms, 5×5×5 k-mesh): 30 to 37 s each on 16 vCPUs (AMD EPYC)."]}}